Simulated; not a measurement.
{"formula": "Mg3ZnPo4", "space_group": "P-43m", "property": "refractive index and optical absorption", "method": {"name": "r²SCAN+rVV10 by independent particles, moved to HSE06's gap, without excitons, local fields, phonons or spin–orbit coupling", "program": "dft", "known_error": "In our test on PbTe, whose gap spin–orbit coupling nearly closes, this method falsely made it a solar cell of 28% efficiency."}, "notes": ["The onsets share the error of HSE06's gap. We have no test against measurement on compounds of Po or At, and in our tests on 56 of Tl, Pb or Bi, HSE06 without spin–orbit coupling missed the measured gap by 0.5 eV on average, and was usually too wide.", "The remaining notes are on the crystal's structure and ground state.", "Nearly all the compounds of Po from which the hull is built are copies of like elements' compounds, so a missing competing phase is likelier than usual.", "The ground state's two gaps alone don't show whether spin–orbit coupling has inverted the bands.", "Without spin–orbit coupling, the gap in r²SCAN+rVV10 of a compound of Pb, Bi or Po can be far wider than the real one, as it is in PbTe and Bi₂Te₃.", "With spin–orbit coupling a gap in r²SCAN+rVV10 is usually too narrow, unless the bands are inverted, so it needn't be nearer the real one than the gap without."], "caution": "Some of these results are doubtful; see the notes after them.", "values": {"refractive_index_at_long_wavelengths": 2.66, "electronic_permittivity": 7.09, "refractive_index_at_589_nm": 2.98, "abbe_number": null, "onset_of_direct_absorption_at_1_per_μm_eV": 1.5, "onset_above_band_gap_eV": 0.04, "onset_of_direct_absorption_at_10_per_μm_eV": 2.62, "direct_absorption_at_589_nm_per_μm": 4.8, "efficiency_of_an_ideal_solar_cell_0.5_μm_thick_by_direct_absorption_percent": 30.4}, "structure": {"cell": {"a": 6.544}, "sites": [["Mg", "3c", 0, 0.5, 0.5], ["Zn", "1a", 0, 0, 0], ["Po", "4e", 0.2424, 0.2424, 0.2424]], "relaxed_in": "r²SCAN+rVV10", "starting_structure": "a guess, made by putting other elements into another crystal's structure, with its cell estimated from like compounds, by learned potentials and a fit to DFT's volumes"}, "ground_state": {"method": "r²SCAN+rVV10", "program": "dft", "energy_above_hull_meV_per_atom": 14, "magnetic_order": "none"}, "notes_on_the_results": {"notes": ["Spin–orbit coupling takes much of HSE06's gap, so this spectrum, which lacks it, may be far from the real one.", "Every transition is moved up by 0.22 eV, which makes the least direct gap 1.46 eV, as in HSE06. That is also its band gap.", "The transition across r²SCAN+rVV10's least direct gap, at Γ, is allowed: its Kane energy 2|p|²/m is 12.69 eV, as a mean over polarisations. That is summed over the 3 transitions within about 0.03 eV of the lowest.", "Up to 8 eV, the mean ε₂, smoothed by 0.1 eV, has peaks of 16 at 4.9 eV and 8.7 at 6.2 eV.", "Light of 589 nm lies above the direct gap, so the index there is the real part of a complex one, which we haven't tested and which can change fast with the wavelength. The index rises by 0.2279 from 656 to 486 nm, for an Abbe number of 8.7, which doesn't count, since the crystal absorbs at or near those wavelengths.", "Sunlight (AM1.5G) offers 30.5 mA/cm² above the band gap of 1.46 eV, of which a film 500 nm thick on a mirror, with no reflection at its front, absorbs 28.4. With only the radiative loss of a perfect absorber with that gap, a film's efficiency would be 30.4%.", "Spin–orbit coupling, which is left out, narrows the least direct gap by 0.83 eV, and may move the onsets by as much. The absorption at 589 nm could then be much stronger. A solar cell's efficiency could be far from this one."]}, "run_times": {"this_property": ["HSE06 single point with band energies (8 atoms, 54 k-points, bands at 1 k-point): 34 s on 16 vCPUs (Intel Xeon).", "r²SCAN+rVV10 single point with independent-particle optics, 2 runs (8 atoms, 54 k-points): 15 s (1 k-point for the optics, 14 empty bands) and 2.4 min (49 empty bands, k·p interpolation between the k-points) on 4 vCPUs (Intel Xeon).", "Together these used 20 vCPU-minutes."]}}